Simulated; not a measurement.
{"molecule": "SnHEt3", "what": "The cross section and rate for the ionisation of triethylhydridotin by electrons, with its polarisability, in the gas", "formula": "C6H16Sn", "ligands": {"Et": "ethyl"}, "about": "Each species is calculated as one molecule in vacuum, in its lowest form found. Molecules are chosen to fill series, and some have never been made.", "series": ["The ions of MHEt3, in the gas", "The ions of SnEt3X, in the gas", "The ions of SnHX3, in the gas", "The ions of SnH₄₋ₙEtₙ, in the gas", "The ions of SnHEtₙ, in the gas"], "method": {"structure": "The lowest form found of the neutral, a singlet, from starts that the learned potential OrbMol-v2 proposed. It was relaxed in ωB97X-D3(BJ), in PySCF.", "cross_section": "The binary-encounter-Bethe (BEB) model of Kim and Rudd (Phys. Rev. A 50, 3954), a formula with no fitted constant, on the binding and kinetic energies of Hartree–Fock orbitals from PySCF 2.15.1. Those are in def2-TZVP. The level with the largest share (96%) of the orbital that ωB97X-D3(BJ)'s ion lacks is moved to ωB97M-V's vertical ionisation energy, as is any that lies above that, and the others keep Hartree–Fock's energies, which are often too deep. The rates depend strongly on those levels, so they're rougher than the peak. It's the total over all the ions that a collision gives, but leaves out excitation followed by autoionisation. Orbitals of like energies are listed together. Atoms beyond Ne have that basis uncontracted, and SBKJC core potentials, after Huo and Kim (Chem. Phys. Lett. 319, 576). Ionisation from those cores is left out.", "on_G₀W₀'s_levels": "The same sum, on ωB97X-D3(BJ)'s orbitals in that basis, with their binding energies from PySCF's G₀W₀ (density-fitted, by analytic continuation), and with no level moved. Each estimates a band of the photoelectron spectrum, without spin–orbit coupling, though beyond about 20 eV a real band often breaks up into satellites. Levels that DFT puts deeper than 40 eV only keep DFT's energies, and are marked so. A level's make-up is Löwdin's, in the free atoms' orbitals.", "dipole_and_polarisability": "ωB97M-V without its VV10 term, in PySCF, with all electrons in x2c-TZVPPall and diffuse functions. The polarisability is the electronic part alone, from the dipole in small static fields."}, "checks_against_measurements": ["On 13 measured peak cross sections of main-group molecules (etchants, CO2 and halides of Si, Ga, Ge and Sn), BEB on Hartree–Fock's levels is off by a mean of 1.54 Å² (20.6%), and it misses the limits that were set beforehand (20% in values, 50% in their differences, and 85% of those with the right sign). Its mean signed error is -9.8%, and its largest is 3.71 Å². Its differences between related molecules are 38% off, and 10 of the 11 that are clearly not zero have the right sign. On those 13, BEB on G₀W₀'s levels is off by 22.7%, and misses the limits too. On 7 more (alcohols, oxides of nitrogen and C2H2), which are too few to judge, the two are off by 12.5% and 20.6%, or 16.1% and 19.5% with a rough value for SiMe4.", "The rates, and the cross sections away from the peak, aren't checked.", "On 240 measured photoelectron bands up to 20 eV, of 50 small closed-shell molecules with no metal (matched in order), G₀W₀ is off by a mean of 0.24 eV (1.6%) and at most 1.0 eV, which passes the limit of 3% that was set beforehand. On 58 measured first bands of closed shells, many with heavy atoms, G₀W₀ is off by a mean of 0.15 eV (1.3%) and at most 0.5 eV, which passes the limit of 3% that was set beforehand. Radicals' aren't checked.", "On 16 measured polarisabilities (of hydrides, halides, three metallocenes and OsO4), ωB97M-V is off by a mean of 0.31 Å³ (3.6%), which passes the limit of 6% that was set beforehand, as do its trends. It had no case like this one, so this counts as unchecked."], "vertical_ionisation_energy_eV": {"ωB97M-V": 9.08, "PBE0-D3(BJ)": 8.79, "r²SCAN-D4": 8.58, "B2GP-PLYP-D3(BJ)": 8.99, "CCSD(T)": 9.15}, "Hartree–Fock_orbitals_[binding_eV,kinetic_eV,electrons]": [[10.0, 27.4, 4, "moved to the ionisation energy"], [11.0, 19.1, 2], [13.2, 27.5, 6], [13.8, 30.8, 6], [14.6, 24.9, 2], [15.5, 25.2, 4], [16.2, 23.9, 4], [16.5, 22.8, 2], [17.1, 17.4, 2], [22.5, 32.4, 6], [27.4, 33.9, 6], [305.2, 435.9, 12]], "BEB_cross_section_Å²": {"10 eV": 0.336, "12 eV": 1.23, "15 eV": 3.21, "20 eV": 8.13, "30 eV": 15.1, "50 eV": 20.5, "70 eV": 21.4, "100 eV": 20.5, "200 eV": 15.9, "500 eV": 9.12, "1000 eV": 5.47}, "its_peak": {"eV": 70, "Å²": 21.4}, "BEB_rate_coefficient_for_Maxwellian_electrons_m³_per_s": {"kT = 2 eV": {"value": 6.4e-16, "with_the_methods'_highest_and_lowest_ionisation_energies": [6.2e-16, 8.3e-16]}, "kT = 3 eV": {"value": 4.8e-15, "with_the_methods'_highest_and_lowest_ionisation_energies": [4.7e-15, 5.6e-15]}, "kT = 5 eV": {"value": 3e-14, "with_the_methods'_highest_and_lowest_ionisation_energies": [3e-14, 3.3e-14]}, "kT = 10 eV": {"value": 1.5e-13, "with_the_methods'_highest_and_lowest_ionisation_energies": [1.5e-13, 1.6e-13]}}, "on_G₀W₀'s_levels": {"G₀W₀_levels_[binding_eV,kinetic_eV,electrons,make-up]": [[9.5, 28.2, 4, "66% C 2p"], [10.4, 19.9, 2, "46% H 1s, 28% C 2p"], [12.5, 28.0, 6, "51% C 2p, 46% H 1s"], [12.9, 31.4, 6, "72% C 2p, 23% H 1s"], [13.7, 25.9, 2, "55% C 2p, 32% H 1s"], [14.5, 25.7, 4, "66% C 2p, 28% H 1s"], [15.1, 24.2, 4, "64% C 2p, 30% H 1s"], [15.4, 23.0, 2, "64% C 2p, 30% H 1s"], [15.8, 17.7, 2, "50% C 2p, 24% Sn 5s"], [20.1, 33.1, 6, "38% C 2s, 35% H 1s"], [23.9, 34.6, 6, "60% C 2s, 28% H 1s"], [279.3, 435.5, 12, "99% C 1s", "DFT's"]], "BEB_cross_section_Å²": {"10 eV": 0.157, "12 eV": 1.06, "15 eV": 3.6, "20 eV": 9.21, "30 eV": 16.9, "50 eV": 22.6, "70 eV": 23.3, "100 eV": 22.2, "200 eV": 17.1, "500 eV": 9.77, "1000 eV": 5.85}, "its_peak": {"eV": 68, "Å²": 23.4}, "BEB_rate_coefficient_for_Maxwellian_electrons_m³_per_s": {"kT = 2 eV": 6.2e-16, "kT = 3 eV": 5.1e-15, "kT = 5 eV": 3.3e-14, "kT = 10 eV": 1.7e-13}, "agreement": "Its first level, at 9.49 eV, is 4% above ωB97M-V's vertical ionisation energy without its spin–orbit shift. Its peak is 9% above that on Hartree–Fock's levels, and its rate at kT = 3 eV is 6% above theirs."}, "in_ωB97M-V": {"dipole_moment_D": 0.64, "mean_polarisability_Å³": 17.4}, "atoms_in_ωB97X-D3(BJ)_Å": "Sn 0.000 0.000 0.000; H -0.851 0.914 1.181; C -2.424 -1.521 -1.113; C -1.089 -1.797 -0.415; H -2.278 -0.994 -2.070; H -3.080 -0.887 -0.493; H -2.979 -2.449 -1.332; H -1.248 -2.339 0.532; H -0.450 -2.444 -1.038; C 0.782 0.253 -2.943; C 0.167 1.103 -1.827; H 1.794 -0.095 -2.676; H 0.176 -0.645 -3.148; H 0.869 0.811 -3.891; H 0.772 2.005 -1.643; H -0.837 1.457 -2.114; C 1.879 -1.430 1.965; C 1.941 -0.496 0.753; H 2.884 -1.687 2.343; H 1.323 -0.972 2.800; H 1.371 -2.378 1.720; H 2.513 -0.963 -0.067; H 2.468 0.438 1.006", "run_times": ["ωB97X-D3(BJ) relaxations of a neutral species, with its vibrations, and its single points in four functionals and with spin–orbit coupling, and its ions at that structure, its Hartree–Fock orbitals and its dipole in small fields, in PySCF (23 atoms): 1,123 s on 8 vCPUs (AMD EPYC).", "ωB97X-D3(BJ) single points of a neutral and its cation, with the neutral's Hartree–Fock orbitals and G0W0 levels, in PySCF (23 atoms): 102 s on 8 vCPUs (AMD EPYC)."]}